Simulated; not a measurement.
{"formula": "PbMgIn2I6", "space_group": "R3", "property": "electric field gradients and quadrupole couplings", "method": {"name": "r²SCAN+rVV10", "program": "dft", "known_error": "In our tests on 74 crystals, 83 quadrupole couplings of various elements lay typically 10% from the measured ones, and within 25% four times in five, though small ones can be far off."}, "notes": ["The gradients are for atoms at rest. Vzz is the tensor's principal value of largest size. A coupling is the size of eQVzz/h, for the isotope's tabulated quadrupole moment Q (Stone, IAEA, INDC(NDS)-0833, 2021). A site's number counts its element's sites in the structure's order.", "Spin–orbit coupling is left out, which can move the gradients at and beside Pb, In and I. In our tests it moved some heavy elements' by next to nothing, and Bi's in Bi₂Se₃ by over half.", "We haven't compared a gradient at Pb with measurement, so the known error doesn't cover it.", "The remaining notes are on the crystal's structure and ground state.", "Without spin–orbit coupling, the gap in r²SCAN+rVV10 of a halide of Tl or Pb is typically about 10% too narrow.", "With spin–orbit coupling a gap in r²SCAN+rVV10 is usually too narrow, so it needn't be nearer the real one than the gap without."], "structure": {"cell": {"a": 8.32, "c": 20.424}, "sites": [["Pb", "3a", 0, 0, 0], ["Mg", "3a", 0, 0, 0.4982], ["In", "3a", 0, 0, 0.2863], ["In", "3a", 0, 0, 0.7916], ["I", "9b", 0.0117, 0.4095, 0.2405], ["I", "9b", 0.0795, 0.7181, 0.0782]], "relaxed_in": "r²SCAN+rVV10", "starting_structure": "a calculated one from the Alexandria database"}, "values": {"sites": {"Pb": {"Vzz_1e21_V_per_m2": 2.36, "asymmetry": 0.0}, "Mg": {"Vzz_1e21_V_per_m2": 0.082, "asymmetry": 0.0, "isotope": "25Mg", "quadrupole_coupling_size_MHz": 0.394, "highest_NQR_line_MHz": 0.118}, "In1": {"Vzz_1e21_V_per_m2": 0.87, "asymmetry": 0.0, "isotope": "115In", "quadrupole_coupling_size_MHz": 16.2, "highest_NQR_line_MHz": 2.71}, "In2": {"Vzz_1e21_V_per_m2": 1.57, "asymmetry": 0.0, "isotope": "115In", "quadrupole_coupling_size_MHz": 29.2, "highest_NQR_line_MHz": 4.87}, "I1": {"Vzz_1e21_V_per_m2": 23.9, "asymmetry": 0.38, "Vzz_axis": "at 15° to its shortest bond (to Mg)", "isotope": "127I", "quadrupole_coupling_size_MHz": 398, "highest_NQR_line_MHz": 116}, "I2": {"Vzz_1e21_V_per_m2": 22.7, "asymmetry": 0.41, "Vzz_axis": "at 21° to its shortest bond (to Mg)", "isotope": "127I", "quadrupole_coupling_size_MHz": 378, "highest_NQR_line_MHz": 110}}}, "ground_state": {"method": "r²SCAN+rVV10", "program": "dft", "energy_above_hull_meV_per_atom": 79, "magnetic_order": "none"}, "notes_on_the_results": {"notes": ["By Löwdin's projections, I1's p orbital along the axis of Vzz holds 1.73 electrons, and the two across it 1.84 each on average; I2's p orbital along the axis of Vzz holds 1.72 electrons, and the two across it 1.83 each on average. These counts move charge from anions to cations, so they compare only between sites with like neighbours, and to about 0.03 electron. In our tests an imbalance of under 0.2 electron followed the gradient poorly."]}, "run_times": {"this_property": ["r²SCAN+rVV10 single point with electric field gradients (10 atoms, 98 k-points): 67 s on 4 vCPUs (Intel Xeon).", "r²SCAN+rVV10 single point (10 atoms, 98 k-points): 87 s on 4 vCPUs (Intel Xeon).", "Together these used 10 vCPU-minutes."]}}